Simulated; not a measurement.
{"step": "CCCCC* → CCCC* + C*", "face": "NiSi(111)", "about": "Part of a survey of atoms and small clusters of C, B, Si and P, some with N or O, which a precursor or co-reactant might leave in the thermal atomic layer deposition of NiSi on itself. The slab was cut from the crystal at rev-vdW-DF2's lattice (a = 5.156, b = 3.364, c = 5.600 Å), and is 8.2 Å thick, with its lowest 57% of atoms held and Ni and Si outermost. In rev-vdW-DF2 it had the lowest surface energy, by only 1 to 3%, of 39 endings of 9 low-index faces that aren't polar, each in its smallest cell, at chemical potentials midway between those of the film's equilibria with its two neighbouring solids. In rev-vdW-DF2's tests of this slab with Cl, CO and an adatom, a finer k-mesh than the energies' moved an energy of adsorption by up to 0.01 eV (0.8%), a wider cell (where the site was the same) by 0.009 eV (0.7%), and more held layers by 0.03 eV (2.3%), where the percentages are of those energies' mean size.", "method": "Plane-wave PAW DFT in our DFT code. rev-vdW-DF2 made the structures and vibrations, from starts that learned potentials proposed, and r²SCAN+rVV10, optB88-vdW and RPBE are single points on those structures. optB88-vdW is close kin to rev-vdW-DF2, so their agreement shows little, and RPBE has no dispersion, so it binds large fragments too weakly. A star marks what is adsorbed. Each fragment is alone in its cell on a clean face, where a film that grows is crowded and rough. Energies are electronic, with no zero-point energy unless they say so. The slab is Ni42Si48, with its lowest 51 atoms held, in a cell of 1.16 nm² by 22.5 Å, with a dipole correction. Its k-mesh is 2×2 shifted for structures and 3×3 shifted for energies, which are extrapolated from a Gaussian smearing of 0.2 eV. Each energy had a search for lower electronic states. rev-vdW-DF2's also tested for a magnet, and the other methods have spin only where it found one. Wavenumbers are with the slab held still, so by the reduced mass the stretch of a bond to one of its atoms is too low, by up to about half where that atom is much the lighter. Reactants and products are each at their lowest found, and apart, from runs that aren't among those timed here. Atoms count as bonded within 1.22 times the sum of their covalent radii plus 0.1 Å, and hollows of different stacking aren't told apart.", "search": "The learned potential PET-MAD began 18 scans and 40 guesses with the bonds half made, and refined the lowest, which it also tried at 24 other places. Another learned potential climbed from 32 copies of the lowest tops. DFT tried 3 of the lowest paths, and a lower one may exist. Moves between sites and conformers are taken to be faster than the step. One calculator jumped between all these structures, which is the likely cause of any warning on its trajectory's energy.", "known_errors": ["Against 15 barriers of small molecules on Ru, Rh, Ir and NiAl, derived from measurements (three are those of functionals that match molecular beams, one of them RPBE), the mean absolute error was 0.41 eV (46% of the mean size) in rev-vdW-DF2, 0.50 (55%) in r²SCAN+rVV10, 0.35 (39%) in optB88-vdW and 0.16 (18%) in RPBE. On average rev-vdW-DF2 put the 7 from the gas 0.56 eV (77%) too low, the 5 splittings on the surface 0.29 eV (31%) too low and the 3 recombinations 0.28 eV (22%) too high. In rev-vdW-DF2, 29 differences between them of over 0.2 eV (0.87 on average) were 58% off, and 86% had the right sign. So rev-vdW-DF2 missed our pass mark (0.2 eV and 25%, with differences under 50% off and 85% right in sign). RPBE met it. Trends between faces are barely tested. No measured case had a halogen, a precursor or a large ligand, or was on Mo or a silicide.", "No measured case had B, Si, P, a bare cluster or a C–C scission, and the error in an energy of formation grows with each atom.", "A random 162 steps were searched again on PET-MAD alone, about three times as hard and from another seed. In rev-vdW-DF2 its top was over 0.1 eV lower (about 14% of a typical barrier) in 24, and that much higher in 11. Only 10 of the lower ones were converged saddles that lead to the products, and those were at most 0.5 eV lower.", "As a test of the program alone, VASP made r²SCAN+rVV10 single points on the same structures for 1099 steps of smaller fragments without spin. Its barriers differed from our DFT code's by a mean 0.004 eV (0.6% of their mean size), and by at most 0.03."], "outcome": "The top is a saddle that was converged on DFT's forces, with a negative curvature along its mode. DFT relaxations from its two sides gave the structures before and after it. Those could stop at 0.05 eV/Å, so either may be a shelf and no true minimum.", "top_above_the_reactants_eV": {"rev-vdW-DF2": 1.83, "r²SCAN+rVV10": 1.88, "optB88-vdW": 1.95, "RPBE": 1.98, "range": "0.15 eV, 8% of their mean size (0.12 eV without RPBE)"}, "reaction_energy_eV": {"rev-vdW-DF2": -0.16, "r²SCAN+rVV10": -0.39, "optB88-vdW": -0.05, "RPBE": 0.01, "range": "0.40 eV, 262% of their mean size (0.34 eV without RPBE)", "signs": "too near zero to tell"}, "rates": {"about": "By transition-state theory, at kT/h over the highest in free energy of the top and the two sides, with no tunnelling, diffusion or count of equivalent paths. Where two fragments meet, a constant is per site, and is to be multiplied by both coverages. The adsorbate's atoms vibrate harmonically on a rigid slab, with imaginary modes and those under 50 cm⁻¹ raised to that, which understates the entropy of what is loosely bound.", "°C": [200, 300, 400], "forward": {"rev-vdW-DF2_zero_point_change_to_the_top_eV": -0.08, "rev-vdW-DF2_prefactor_over_the_top_at_300_°C_per_s": "2.3e+13", "log10_rate_constant_per_s": {"rev-vdW-DF2": [-5.4, -2.0, 0.3], "r²SCAN+rVV10": [-5.9, -2.5, -0.1], "optB88-vdW": [-6.7, -3.1, -0.6], "RPBE": [-7.0, -3.4, -0.8], "range": [1.6, 1.4, 1.1], "range_without_RPBE": [1.3, 1.1, 0.9]}}, "backward": {"rev-vdW-DF2_zero_point_change_to_the_top_eV": -0.07, "rev-vdW-DF2_prefactor_over_the_top_at_300_°C_per_s": "2.0e+13", "log10_rate_constant_per_s": {"rev-vdW-DF2": [-7.3, -3.6, -1.0], "r²SCAN+rVV10": [-10.3, -6.1, -3.1], "optB88-vdW": [-7.4, -3.7, -1.1], "RPBE": [-7.1, -3.4, -0.9], "range": [3.2, 2.7, 2.2], "range_without_RPBE": [3.0, 2.5, 2.1]}}}, "in_rev-vdW-DF2": {"apart": {"CCCCC*": "C to 1 Ni and 2 Si (×3); C to 1 Ni and 1 Si (×2)", "C*": "C to 1 Ni and 3 Si", "CCCC*": "C to 1 Ni and 2 Si; C to 1 Ni and 1 Si (×2); C to 1 Si"}, "along_the_path": {"before": {"eV_against_the_top_on_the_structures_mesh": -1.68, "parting_C1–C2_Å": 1.36, "bonded": "C to 2 Ni and 1 Si; C to 1 Si (×2); C to 1 Ni and 1 Si; C to 1 Ni and 2 Si"}, "top": {"eV_against_the_top_on_the_structures_mesh": 0.0, "parting_C1–C2_Å": 1.97, "bonded": "C to 3 Ni and 1 Si; C to 2 Si; C to 1 Si; C to 1 Ni and 1 Si; C to 1 Ni and 2 Si"}, "after": {"eV_against_the_top_on_the_structures_mesh": -0.57, "parting_C1–C2_Å": 2.81, "bonded": "C to 3 Ni and 1 Si; C to 2 Si; C to 1 Si; C to 1 Ni and 1 Si; C to 1 Ni and 2 Si"}}, "at_the_top": {"bonds_to_the_slab_Å": {"C1–Ni(s)": [1.84, 1.95, 2.06], "C1–Si(s)": [1.88], "C2–Si(s)": [1.86, 2.16], "C3–Si(s)": [1.93], "C4–Si(s)": [1.87], "C4–Ni(s)": [2.16], "C5–Si(s)": [1.89, 1.95], "C5–Ni(s)": [2.2]}, "own_bonds_Å": {"C2–C3": 1.33, "C3–C4": 1.44, "C4–C5": 1.43}, "bader_charge_e": -4.35, "bader_charges_e": {"C1": -1.07, "C2": -0.75, "C3": -0.55, "C4": -0.68, "C5": -1.3}, "work_function_eV": {"clean": 4.92, "with_it": 4.95}, "d_band_centre_of_the_bonded_atoms_when_clean_eV": -2.09, "largest_move_of_a_slab_atom_Å": 1.44, "wavenumbers_cm-1": "349i 234 259 326 366 414 453 502 512 606 691 712 938 1240 1534", "structure_Å": "C1 0.00 0.00 -0.46; C2 1.01 -1.08 0.84; C3 0.99 -2.40 0.92; C4 0.21 -3.48 0.38; C5 0.45 -4.88 0.35; Ni(s) 0.04 -0.16 -2.52; Ni(s) -1.71 -0.65 -0.51; Si(s) 1.47 0.69 0.50; Ni(s) -0.89 1.72 -0.21; Si(s) 2.50 -2.20 -0.25; Ni(s) 1.32 -3.92 -1.42; Si(s) -1.21 -2.86 -0.67; Si(s) -0.92 -6.16 -0.18; Si(s) 2.20 -5.57 0.16"}}, "doubts": ["Some of these results are doubtful; see the notes after them."], "notes_on_the_results": {"doubts": ["CCCCC* moves distant atoms of the slab by up to 0.54 Å, so its energy may include a change of the face itself.", "C* moves distant atoms of the slab by up to 0.46 Å, so its energy may include a change of the face itself.", "The top moves an atom of the slab by 1.44 Å, so it doesn't simply lie on the face as that was cut."]}, "run_times": ["a search for a fragment's poses with the learned potential PET-MAD (95 atoms): 795 s on 16 vCPUs (Intel Xeon).", "a search for a step's saddles with the learned potential PET-MAD (95 atoms): 528 s on 16 vCPUs (Intel Xeon).", "rev-vdW-DF2 search for a saddle and its ends in our DFT code, with the learned potential PET-MAD choosing the steps (95 atoms): 714 s on 16 vCPUs (AMD EPYC).", "rev-vdW-DF2 relaxation of a slab in our DFT code (90 atoms): 40 s on 16 vCPUs (AMD EPYC).", "rev-vdW-DF2 single point on a slab in our DFT code, with a search for lower electronic states, 3 runs (90 to 95 atoms): 17 to 251 s each on 16 vCPUs (AMD EPYC).", "r²SCAN+rVV10 single point on a slab in our DFT code, with a search for lower electronic states, 2 runs (90 to 95 atoms): 106 to 142 s each on 16 vCPUs (AMD EPYC).", "optB88-vdW single point on a slab in our DFT code, with a search for lower electronic states, 2 runs (90 to 95 atoms): 37 to 46 s each on 16 vCPUs (AMD EPYC).", "RPBE single point on a slab in our DFT code, with a search for lower electronic states, 2 runs (90 to 95 atoms): 27 to 35 s each on 16 vCPUs (AMD EPYC).", "searches for saddles and their ends with a learned potential, and not DFT (95 atoms): 13 s on one shared H100.", "rev-vdW-DF2 force constants of an adsorbate by finite differences in our DFT code (95 atoms): 478 s on 16 vCPUs (AMD EPYC)."]}